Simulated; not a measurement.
{"formula": "BaRuVO6", "space_group": "P312", "property": "orbital make-up of the electronic states", "method": {"name": "r²SCAN, with Löwdin's projections of the states", "program": "our DFT code", "known_error": "In our tests on 61 crystals, our DFT code and VASP agreed within 0.05 eV on a centre and 1 point on a share nine times in ten, but another choice of orbitals often changes a share by 10 to 60% of itself, and typically moves a centre by 0.1 eV, or by 0.3 for an early metal's d and 0.7 for a metal's p."}, "notes": ["Our DFT code projects the states on free atoms' orbitals, made orthogonal by Löwdin's method, and our own script averages over energy, so counts and shares are approximate.", "A shell's centre is the mean energy of the middle 80% of its filled states, over all its element's atoms, and its marks are the means around their 10% and 90% points. Its count includes its share of the bonds, so a formally empty shell has one too.", "What a shell has below the lowest energy that is counted, as in the 2s bands of N, O and F, is left out, so its count can be short.", "Energies are from the valence-band top, and states are counted down to −12 eV, or −17 for Ba 5p. A shell may have gaps between its marks, so its centre is a mean and needn't be a level. Weight in a distant band can pull a mark far out, and the centre too.", "The shares of the highest filled and the lowest empty state are means over any states that are degenerate with them. Those within 0.3 eV can differ, since a flatter band nearby can outweigh that state.", "The rest of the states lies in shells that aren't named, such as most elements' outer s, or in no orbital, as between the atoms. Most metals' empty p shells aren't projected on, so their neighbours' counts and shares take in part of that weight.", "The empty d shell of Ba is projected on for the shares, and not for the counts.", "The d shell of Ba is wide enough to take in part of the neighbours' states, so its weight in the filled states can be too high.", "These states are calculated without spin–orbit coupling, which would split Ba 5p.", "The remaining notes are on the crystal's structure and ground state.", "r²SCAN can choose the wrong magnetic order, or give one to a crystal that really has none."], "caution": "The crystal's structure or ground state is in some doubt; see the notes after the results.", "values": {"filled_shells": {"Ba 5p": {"electrons_per_atom": 5.9, "centre_eV": -10.92, "lower_mark_eV": -11.0, "upper_mark_eV": -9.9}, "Ru 4d": {"electrons_per_atom": 5.5, "centre_eV": -4.33, "lower_mark_eV": -6.1, "upper_mark_eV": -0.4}, "V 3d": {"electrons_per_atom": 2.8, "centre_eV": -4.11, "lower_mark_eV": -5.9, "upper_mark_eV": -1.5}, "O 2p": {"electrons_per_atom": 4.9, "centre_eV": -3.12, "lower_mark_eV": -5.7, "upper_mark_eV": -1.2}}, "shares_within_0.3_eV_of_the_valence_band_top_percent": {"O 2p": 54, "Ru 4d": 37, "V 3d": 6, "Ba 5d": 1, "the rest": 2}, "shares_within_0.3_eV_of_the_conduction_band_bottom_percent": {"Ru 4d": 47, "V 3d": 29, "O 2p": 21, "Ba 5d": 1, "the rest": 2}, "shares_of_the_highest_filled_state_percent": {"O 2p": 56, "Ru 4d": 36, "V 3d": 4, "Ba 5d": 1, "the rest": 3}, "shares_of_the_lowest_empty_state_percent": {"Ru 4d": 44, "V 3d": 38, "O 2p": 16, "the rest": 1}}, "structure": {"cell": {"a": 5.124, "c": 5.697}, "sites": [["Ba", "1a", 0, 0, 0], ["Ru", "1d", "1/3", "2/3", 0.5], ["V", "1f", "2/3", "1/3", 0.5], ["O", "6l", 0.3969, 0.009, 0.312]], "relaxed_in": "r²SCAN", "starting_structure": "a calculated one from the Alexandria database"}, "ground_state": {"method": "r²SCAN", "program": "our DFT code", "energy_above_hull_meV_per_atom": 83, "magnetic_order": "antiferromagnetic"}, "notes_on_the_results": {"notes": ["The highest energy at which Ba 5p holds most of the states is −10.73 eV, and the next band begins 4.45 eV above that.", "The remaining notes are on the crystal's structure and ground state.", "A non-collinear magnetic order, of which none was calculated, is likely to be lower.", "Without a U, the gap in r²SCAN of a compound with moments on an open d shell can be several times too narrow.", "The ground state leaves out spin–orbit coupling, which is strong on Ru, and can change or remove the moments, and with them the order and any gap."]}, "run_times": {"this_property": ["Our DFT code, r²SCAN single point with density of states, 2 runs (18 atoms, 75 k-points, 770-point k-mesh for the density of states, spin-polarised): 62 s to 1.7 min each on 16 vCPUs (AMD EPYC).", "Of these, the runs added for the analysis of the shells (methods run: r²SCAN) used 17 vCPU-minutes.", "Of these, the runs added for the analysis of the band edges (methods run: r²SCAN) used 27 vCPU-minutes.", "A calculation may also rest on runs that weren't added for it."]}}